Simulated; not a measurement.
{"subject": "A step of wet etching: the Si–N bond of SiF₃–N(SiH₃)₂, attacked in water by HF₂⁻, with 1 further water molecule", "context": "The cluster is a free molecule that stands for one site of silicon nitride, with no lattice to hold it. The etchant is met in buffered and dilute HF. Clusters and etchants are crossed systematically, so this needn't be a workable etch, and one step's rate isn't a film's etch rate.", "cluster_smiles": "F[Si:1](F)(F)[N:2]([SiH3])[SiH3]", "etchant_smiles": "[F-:3].F", "numbered_atoms": "1 is the centre, 2 leaves it, and 3 or an atom like it attacks. Protons on N, O, S and halogens are free to move, so the names are of the starting forms.", "total_charge": -1, "method": {"search": "A learned potential (OrbMol-v2), with a correction for the solvent that we fitted to DFT, searched at random for the complexes, intermediates and saddles, with protons passing directly or by way of the other molecules. It kept only paths on which the named etchant breaks the named bond, though a water may bind the centre too, and which leave the cluster's other bonds whole. So an attack by another of the molecules, on another bond or on a capping group may be faster. Most of that search ran on a quicker network that we taught to copy the potential, which then refined the lowest. All structures are closed shells, so no path by way of radicals, or of the solid's own electrons and holes, was searched.", "structures_and_vibrations": "B3LYP-D4 in PySCF, in a C-PCM continuum of water with SMD's radii (but at least 2 Å for metals), then converged the lowest candidates, followed each saddle downhill to both its ends by relaxations in short steps, and gave the vibrations, by differences of its forces. Its basis is def2-SVP on H to F, and def2-TZVP on heavier atoms without the main groups' f functions, with diffuse functions on N, chalcogens and halogens. Every structure, vibration and energy here is from DFT or beyond. ", "energies": "Final energies are single points by PySCF, in the def2-TZVPD basis with density fitting, in SMD's continuum of water at 25 °C, with SMD18's radii for Br and I and at least 2 Å for each metal. Elements past Kr have def2's scalar-relativistic core potentials, and there is no other relativity, no spin–orbit coupling and no counterpoise correction. The second continuum is C-PCM, with 1.2 times the van der Waals radii (1.32 Å for H, and at least 2.4 Å for metals) and no surface tensions. The values in a vacuum are on the same structures. There most ions with two or more negative charges don't bind their last electrons, which only the basis holds in. CCSD(T) is a composite estimate of its basis limit in a vacuum, with ωB97M-V's solvation energy added: Hartree–Fock in quadruple zeta, MP2's correlation extrapolated from triple and quadruple zeta (both by PySCF), and Psi4's DLPNO-CCSD(T) less its local MP2 in triple zeta, with its normal cut-offs, but for a tight one on pairs and looser ones on triples. The bases are jun-cc-pV(n+d)Z for H, B to F and Al to Cl, cc-pwCVnZ for the d block, and aug-cc-pwCVnZ less its highest diffuse shell for the heavier p block, with core potentials from Cu on. The d block's outer cores and the heavier p block's d shells are correlated, and other cores are frozen. On 14 small reactions of ours, the local approximation was 0.014 eV (0.6% of their mean size) from canonical CCSD(T) on average, and at most 0.04 eV (3%), and bound every complex a little too weakly.", "charges_and_bond_orders": "Charges, Wiberg's bond orders (both in intrinsic atomic orbitals) and frontier levels are ωB97M-V's in SMD. Atoms are numbered by their lines in that point's own structure, and angles are in degrees.", "free_energies": "A free energy adds to each method's energy the zero-point and thermal terms of a rigid rotor and harmonic oscillator, with Grimme's free-rotor entropy for soft modes, at 1 mol/L. Each state is the lowest arrangement that was found for it, with no symmetry number or entropy of conformers, so values are for one bond. Changes of conformer and of hydrogen bonds, the moves of protons away from an intermediate's centre or within the reactants' and products' complexes, and a metal's uptake of water are all taken to be fast.", "barriers_and_rates": "The barrier is the largest rise in free energy along the path, from the separate reactants, their complex, or any intermediate that is reached before that rise's top. B3LYP-D4, with estimated thermal terms, judges which minima off the path are so reached. But where such a minimum seemed deep enough to raise the barrier, and its way in lay within about 30 kJ/mol of that top, ωB97M-V at 25 °C settles it for all methods. Every method's barrier is along the path that is lowest by ωB97M-V, which needn't be its own lowest. Rates are Eyring's, with no tunnelling or recrossing. The continuum is that of pure water at 25 °C at every temperature, which is a rough stand-in for a hot or concentrated bath, and its own entropy is counted in the energy. Bringing molecules together costs a gas's entropy here, so a barrier from the separate reactants probably grows too fast with temperature, by roughly 15 kJ/mol in 100 K, and these rates give no reliable activation energy."}, "known_errors": "These calculations missed their check against measurements, in every method. On 31 measured rates of molecules in water, ωB97M-V's barriers are 13 kJ/mol (17%) off on average, which is over a hundredfold in rate. It orders 49 of 53 clearly different pairs of molecules' rates rightly, but its differences are about as far off as the measured ones are large. Against 19 etch rates of Si, Ge and their compounds, each taken as one site's barrier, it's 27 kJ/mol (30%) off, and orders only 16 of 21 clear pairs rightly, so it doesn't predict selectivities. Its 22 activation energies are 30 kJ/mol (51%) too low on average. No molecule tested an oxidation, fluoride's attack on Si, or any bond of Si or Ge but Si–O, and nothing tested HfO₂, ZrO₂, a low-k film or any III–V compound but AlN. For Si–N bonds, ωB97M-V's barriers are 38 kJ/mol (40%) too low on average against six etch rates of silicon nitride, and they wrongly make it faster than silica in dilute HF. The continuum alone hydrates a small ion too weakly, so with few waters the separate reactants lie too high, by tens of kJ/mol where there are none, and the levels above them are too low. The barrier can still be much higher, with so little water to carry a proton or hydrate the group that leaves. In our own tests, three new searches in place of the one, with an earlier and less thorough way of following them up, moved 102 barriers by 4 kJ/mol (6%) on average, 13 of them by over 10, and by at most 26. Converging and vibrating the structures again in a triple-zeta basis on every atom moved 21 smaller cases' barriers by 1.2 kJ/mol (1.4%) on average, and by at most 4. The forces leave out the grid's response. Adding it, on a finer grid, moved 34 structures' free energies by 0.3 kJ/mol on average (0.4% of a typical barrier), and by at most 3.", "separate_reactants": {"about": "The zero of every level is the cluster alone at 1 mol/L, and the etchant together with its waters at 1 mol/L, each in the continuum.", "cluster": {"centre": "Si2", "centre's_charge": 2.08, "centre's_neighbours": [{"atoms": "Si2–N5", "group": "N(Si)(Si), which leaves", "length_ang": 1.675, "bond_order": 0.83, "charge": -1.36, "hydrogen_bonds_accepted": 0}, {"atoms": "Si2–F1", "group": "F", "length_ang": 1.591, "bond_order": 0.66, "charge": -0.56, "hydrogen_bonds_accepted": 0, "angle_from_the_leaving_atom": 114}, {"atoms": "Si2–F3", "group": "F", "length_ang": 1.592, "bond_order": 0.65, "charge": -0.56, "hydrogen_bonds_accepted": 0, "angle_from_the_leaving_atom": 110}, {"atoms": "Si2–F4", "group": "F", "length_ang": 1.592, "bond_order": 0.66, "charge": -0.56, "hydrogen_bonds_accepted": 0, "angle_from_the_leaving_atom": 114}], "highest_filled_eV": -10.519, "lowest_empty_eV": 0.73}, "etchant_with_its_waters": {"molecules": "HF₂⁻ + H₂O", "highest_filled_eV": -11.22, "imaginary_modes_counted_as_real_per_cm": ["16i"]}}, "mechanism": "associative: the centre takes a new group, and the bond breaks afterwards", "lowest_path_found": [{"point": "the reactants' complex", "molecules": "Si₃H₆NF₃ + HF₂⁻ + H₂O", "free_energy_at_25_C_kJ_per_mol": {"ωB97M-V": 34.4, "PBE0-D3(BJ)": 41.5, "r²SCAN-D4": 33.2, "LC-ωPBE-D3(BJ)": 41.3, "CCSD(T)": 40.7, "ωB97M-V in C-PCM": 33.7}, "energy_without_thermal_terms_by_ωB97M-V_kJ_per_mol": -23.6, "centre": "Si2", "centre's_charge": 2.05, "centre's_neighbours": [{"atoms": "Si2–N5", "group": "N(Si)(Si), which leaves", "length_ang": 1.679, "bond_order": 0.83, "charge": -1.35, "hydrogen_bonds_accepted": 0}, {"atoms": "Si2–F1", "group": "F", "length_ang": 1.593, "bond_order": 0.65, "charge": -0.57, "hydrogen_bonds_accepted": 0, "angle_from_the_leaving_atom": 118}, {"atoms": "Si2–F3", "group": "F", "length_ang": 1.59, "bond_order": 0.66, "charge": -0.56, "hydrogen_bonds_accepted": 0, "angle_from_the_leaving_atom": 116}, {"atoms": "Si2–F4", "group": "F", "length_ang": 1.608, "bond_order": 0.62, "charge": -0.58, "hydrogen_bonds_accepted": 0, "angle_from_the_leaving_atom": 108}]}, {"point": "held point 1", "what": "No lower saddle was found for this part, in which Si2–F9 forms. In its place this is the structure relaxed with Si2–F9 held apart, from which DFT falls to the bonded side when it's let go.", "force_left_on_that_bond_eV_per_ang": 0.11, "free_energy_at_25_C_kJ_per_mol": {"ωB97M-V": 30.7, "PBE0-D3(BJ)": 35.7, "r²SCAN-D4": 28.3, "LC-ωPBE-D3(BJ)": 35.1, "CCSD(T)": 35.3, "ωB97M-V in C-PCM": 35.4}, "energy_without_thermal_terms_by_ωB97M-V_kJ_per_mol": -23.7, "note": "By ωB97M-V, with the thermal terms, it lies under a neighbouring minimum, and so is no barrier from that side.", "centre": "Si2", "centre's_charge": 2.06, "centre's_neighbours": [{"atoms": "Si2–N5", "group": "N(Si)(Si), which leaves", "length_ang": 1.675, "bond_order": 0.83, "charge": -1.35, "hydrogen_bonds_accepted": 0}, {"atoms": "Si2–F1", "group": "F", "length_ang": 1.593, "bond_order": 0.65, "charge": -0.56, "hydrogen_bonds_accepted": 0, "angle_from_the_leaving_atom": 116}, {"atoms": "Si2–F3", "group": "F", "length_ang": 1.588, "bond_order": 0.66, "charge": -0.56, "hydrogen_bonds_accepted": 0, "angle_from_the_leaving_atom": 114}, {"atoms": "Si2–F4", "group": "F", "length_ang": 1.598, "bond_order": 0.64, "charge": -0.57, "hydrogen_bonds_accepted": 0, "angle_from_the_leaving_atom": 111}, {"atoms": "Si2–F9", "group": "F", "length_ang": 3.276, "bond_order": 0, "charge": -0.65, "hydrogen_bonds_accepted": 2, "angle_from_the_leaving_atom": 75}]}, {"point": "intermediate 1", "what": "an adduct", "molecules": "Si₃H₆NF₄⁻ + HF + H₂O", "free_energy_at_25_C_kJ_per_mol": {"ωB97M-V": -26.5, "PBE0-D3(BJ)": -17.6, "r²SCAN-D4": -25.8, "LC-ωPBE-D3(BJ)": -18.0, "CCSD(T)": -23.1, "ωB97M-V in C-PCM": -25.8}, "energy_without_thermal_terms_by_ωB97M-V_kJ_per_mol": -89.5, "centre": "Si2", "centre's_charge": 1.99, "centre's_neighbours": [{"atoms": "Si2–N5", "group": "N(Si)(Si), which leaves", "length_ang": 1.735, "bond_order": 0.74, "charge": -1.34, "hydrogen_bonds_accepted": 0}, {"atoms": "Si2–F1", "group": "F", "length_ang": 1.638, "bond_order": 0.6, "charge": -0.6, "hydrogen_bonds_accepted": 0, "angle_from_the_leaving_atom": 122}, {"atoms": "Si2–F3", "group": "F", "length_ang": 1.638, "bond_order": 0.6, "charge": -0.6, "hydrogen_bonds_accepted": 0, "angle_from_the_leaving_atom": 123}, {"atoms": "Si2–F4", "group": "F", "length_ang": 1.696, "bond_order": 0.51, "charge": -0.62, "hydrogen_bonds_accepted": 0, "angle_from_the_leaving_atom": 93}, {"atoms": "Si2–F8", "group": "F", "length_ang": 1.734, "bond_order": 0.46, "charge": -0.59, "hydrogen_bonds_accepted": 1, "angle_from_the_leaving_atom": 91}], "imaginary_modes_counted_as_real_per_cm": ["10i"]}, {"point": "saddle 1", "what": "Between the two ends of its descents, Si2–O10 forms, H17 moves from F9 to N5 and H18 moves from O10 to F9.", "unstable_mode_per_cm": "86i", "that_mode_mostly_changes": ["Si2–O10"], "free_energy_at_25_C_kJ_per_mol": {"ωB97M-V": 19.4, "PBE0-D3(BJ)": 33.0, "r²SCAN-D4": 18.1, "LC-ωPBE-D3(BJ)": 31.5, "CCSD(T)": 26.3, "ωB97M-V in C-PCM": 22.0}, "energy_without_thermal_terms_by_ωB97M-V_kJ_per_mol": -48.8, "centre": "Si2", "centre's_charge": 1.99, "centre's_neighbours": [{"atoms": "Si2–N5", "group": "N(Si)(Si), which leaves", "length_ang": 1.81, "bond_order": 0.64, "charge": -1.29, "hydrogen_bonds_accepted": 1}, {"atoms": "Si2–F1", "group": "F", "length_ang": 1.688, "bond_order": 0.52, "charge": -0.62, "hydrogen_bonds_accepted": 0, "angle_from_the_leaving_atom": 88}, {"atoms": "Si2–F3", "group": "F", "length_ang": 1.636, "bond_order": 0.58, "charge": -0.61, "hydrogen_bonds_accepted": 0, "angle_from_the_leaving_atom": 107}, {"atoms": "Si2–F4", "group": "F", "length_ang": 1.653, "bond_order": 0.59, "charge": -0.6, "hydrogen_bonds_accepted": 0, "angle_from_the_leaving_atom": 150}, {"atoms": "Si2–F8", "group": "F", "length_ang": 1.683, "bond_order": 0.52, "charge": -0.61, "hydrogen_bonds_accepted": 0, "angle_from_the_leaving_atom": 90}, {"atoms": "Si2–O10", "group": "OH₂", "length_ang": 2.903, "bond_order": 0.07, "charge": -0.79, "hydrogen_bonds_accepted": 0, "angle_from_the_leaving_atom": 83}], "other_changing_bonds": [{"atoms": "N5–H17", "length_ang": 1.616, "bond_order": 0.19}, {"atoms": "F9–H17", "length_ang": 0.994, "bond_order": 0.6}]}, {"point": "intermediate 2", "what": "an adduct", "molecules": "Si₃H₈NOF₄⁻ + HF", "free_energy_at_25_C_kJ_per_mol": {"ωB97M-V": -33.4, "PBE0-D3(BJ)": -19.2, "r²SCAN-D4": -33.2, "LC-ωPBE-D3(BJ)": -27.3, "CCSD(T)": -22.2, "ωB97M-V in C-PCM": -31.5}, "energy_without_thermal_terms_by_ωB97M-V_kJ_per_mol": -109.3, "centre": "Si2", "centre's_charge": 1.97, "centre's_neighbours": [{"atoms": "Si2–N5", "group": "NH(Si)(Si), which leaves", "length_ang": 2.066, "bond_order": 0.36, "charge": -1.09, "hydrogen_bonds_accepted": 0}, {"atoms": "Si2–F1", "group": "F", "length_ang": 1.7, "bond_order": 0.49, "charge": -0.63, "hydrogen_bonds_accepted": 0, "angle_from_the_leaving_atom": 87}, {"atoms": "Si2–F3", "group": "F", "length_ang": 1.699, "bond_order": 0.51, "charge": -0.62, "hydrogen_bonds_accepted": 0, "angle_from_the_leaving_atom": 86}, {"atoms": "Si2–F4", "group": "F", "length_ang": 1.679, "bond_order": 0.54, "charge": -0.64, "hydrogen_bonds_accepted": 0, "angle_from_the_leaving_atom": 178}, {"atoms": "Si2–F8", "group": "F", "length_ang": 1.683, "bond_order": 0.51, "charge": -0.64, "hydrogen_bonds_accepted": 0, "angle_from_the_leaving_atom": 86}, {"atoms": "Si2–O10", "group": "OH", "length_ang": 1.759, "bond_order": 0.54, "charge": -0.84, "hydrogen_bonds_accepted": 1, "angle_from_the_leaving_atom": 88}]}, {"point": "saddle 2", "what": "Between the two ends of its descents, Si2–N5 breaks.", "unstable_mode_per_cm": "43i", "that_mode_mostly_changes": ["Si2–N5"], "free_energy_at_25_C_kJ_per_mol": {"ωB97M-V": -31.4, "PBE0-D3(BJ)": -18.0, "r²SCAN-D4": -32.9, "LC-ωPBE-D3(BJ)": -20.9, "CCSD(T)": -24.7, "ωB97M-V in C-PCM": -31.4}, "energy_without_thermal_terms_by_ωB97M-V_kJ_per_mol": -100.0, "centre": "Si2", "centre's_charge": 2.03, "centre's_neighbours": [{"atoms": "Si2–N5", "group": "NH(Si)(Si), which leaves", "length_ang": 2.827, "bond_order": 0.08, "charge": -1.16, "hydrogen_bonds_accepted": 0}, {"atoms": "Si2–F1", "group": "F", "length_ang": 1.661, "bond_order": 0.56, "charge": -0.61, "hydrogen_bonds_accepted": 0, "angle_from_the_leaving_atom": 78}, {"atoms": "Si2–F3", "group": "F", "length_ang": 1.665, "bond_order": 0.54, "charge": -0.63, "hydrogen_bonds_accepted": 0, "angle_from_the_leaving_atom": 81}, {"atoms": "Si2–F4", "group": "F", "length_ang": 1.677, "bond_order": 0.54, "charge": -0.62, "hydrogen_bonds_accepted": 0, "angle_from_the_leaving_atom": 83}, {"atoms": "Si2–F8", "group": "F", "length_ang": 1.636, "bond_order": 0.58, "charge": -0.61, "hydrogen_bonds_accepted": 0, "angle_from_the_leaving_atom": 178}, {"atoms": "Si2–O10", "group": "OH", "length_ang": 1.716, "bond_order": 0.61, "charge": -0.84, "hydrogen_bonds_accepted": 1, "angle_from_the_leaving_atom": 78}]}, {"point": "the products' complex", "molecules": "SiH₂OF₅⁻ + Si₂H₇N", "free_energy_at_25_C_kJ_per_mol": {"ωB97M-V": -71.0, "PBE0-D3(BJ)": -56.0, "r²SCAN-D4": -73.6, "LC-ωPBE-D3(BJ)": -59.4, "CCSD(T)": -66.7, "ωB97M-V in C-PCM": -66.9}, "energy_without_thermal_terms_by_ωB97M-V_kJ_per_mol": -143.8, "centre": "Si2", "centre's_charge": 2.02, "centre's_neighbours": [{"atoms": "Si2–N5", "group": "NH(Si)(Si), which leaves", "length_ang": 3.845, "bond_order": 0, "charge": -1.16, "hydrogen_bonds_accepted": 1}, {"atoms": "Si2–F1", "group": "F", "length_ang": 1.693, "bond_order": 0.51, "charge": -0.64, "hydrogen_bonds_accepted": 0}, {"atoms": "Si2–F3", "group": "F", "length_ang": 1.674, "bond_order": 0.54, "charge": -0.64, "hydrogen_bonds_accepted": 0}, {"atoms": "Si2–F4", "group": "F", "length_ang": 1.692, "bond_order": 0.51, "charge": -0.65, "hydrogen_bonds_accepted": 0}, {"atoms": "Si2–F8", "group": "F", "length_ang": 1.688, "bond_order": 0.52, "charge": -0.65, "hydrogen_bonds_accepted": 0}, {"atoms": "Si2–F9", "group": "F", "length_ang": 1.688, "bond_order": 0.52, "charge": -0.65, "hydrogen_bonds_accepted": 0}, {"atoms": "Si2–O10", "group": "OH₂", "length_ang": 1.947, "bond_order": 0.36, "charge": -0.68, "hydrogen_bonds_accepted": 0}]}], "barrier": {"at_25_C_kJ_per_mol": {"ωB97M-V": 45.9, "PBE0-D3(BJ)": 50.6, "r²SCAN-D4": 43.9, "LC-ωPBE-D3(BJ)": 49.4, "CCSD(T)": 49.4, "ωB97M-V in C-PCM": 47.8}, "range_over_the_methods_kJ_per_mol": 6.7, "that_range_as_percent_of_ωB97M-V's_barrier": 15, "by_ωB97M-V_it_runs": "from intermediate 1 to saddle 1", "its_parts_by_ωB97M-V_kJ_per_mol": {"energy_in_a_vacuum": 39.0, "the_continuum": 1.7, "zero_point_energy": -1.2, "thermal_enthalpy": -2.0, "minus_T_times_entropy": 8.4}, "the_same_rise_by_the_structures'_B3LYP-D4_kJ_per_mol": 53.0}, "rates": [{"celsius": 25, "barrier_by_ωB97M-V_kJ_per_mol": 45.9, "log10_of_the_rate_per_second_with_1_mol_per_L_of_etchant": {"ωB97M-V": 4.7, "PBE0-D3(BJ)": 3.9, "r²SCAN-D4": 5.1, "LC-ωPBE-D3(BJ)": 4.1, "CCSD(T)": 4.1, "ωB97M-V in C-PCM": 4.4}}, {"celsius": 80, "barrier_by_ωB97M-V_kJ_per_mol": 46.9, "log10_of_the_rate_per_second_with_1_mol_per_L_of_etchant": {"ωB97M-V": 5.9, "PBE0-D3(BJ)": 5.2, "r²SCAN-D4": 6.2, "LC-ωPBE-D3(BJ)": 5.4, "CCSD(T)": 5.4, "ωB97M-V in C-PCM": 5.7}}], "net_reaction": {"about": "That bond's reaction with the neutral reagent, between separate molecules in the continuum with no explicit water, each at 1 mol/L but for water, which is pure. Against eight measured equilibria, ωB97M-V's net reactions are 28 kJ/mol (109%) too favourable for the four in which HF replaces a borate's OH, and 6 (47%) off on average for the rest. Against the NBS tables (Wagman et al., J. Phys. Chem. Ref. Data 11, Suppl. 2, 1982), ωB97M-V in SMD hydrates a lone HF 14 kJ/mol (43%) too weakly, and a water 4 kJ/mol (16%) too strongly, which by itself makes the side with HF too high.", "smiles": "F + F[Si](F)(F)N([SiH3])[SiH3] >> F[Si](F)(F)F + [SiH3]N[SiH3]", "free_energy_at_25_C_kJ_per_mol": {"ωB97M-V": -50.0, "PBE0-D3(BJ)": -47.3, "r²SCAN-D4": -57.0, "LC-ωPBE-D3(BJ)": -43.2, "CCSD(T)": -53.4, "ωB97M-V in C-PCM": -51.4}, "energy_without_thermal_terms_by_ωB97M-V_kJ_per_mol": -40.1}, "other_saddles_or_held_points": {"about": "These are the structures' own B3LYP-D4 energies, with no thermal terms, above the reactants' complex. None is on the paths above.", "list": [{"between": ["the products' complex", "an adduct"], "is_a_saddle": true, "energy_kJ_per_mol": -71.9, "changing_bonds_ang": ["Si–N 3.32"]}, {"between": ["an adduct", "an adduct"], "is_a_saddle": true, "energy_kJ_per_mol": -7.4, "changing_bonds_ang": ["N–H 2.27"]}, {"between": ["intermediate 2", "an adduct"], "is_a_saddle": true, "energy_kJ_per_mol": -4.7, "changing_bonds_ang": ["Si–O 3.11"]}, {"between": ["intermediate 1", "an adduct"], "is_a_saddle": true, "energy_kJ_per_mol": 1.0, "changing_bonds_ang": ["Si–F 2.74", "N–H 1.11", "F–H 1.43"]}, {"between": ["intermediate 1", "an adduct"], "is_a_saddle": true, "energy_kJ_per_mol": 17.5, "changing_bonds_ang": ["N–H 1.24", "F–H 1.19", "O–H 1.16", "O–H 1.29"]}]}, "starts_in_the_search": 10208, "series": ["Si–N(SiH₃)₂, with NH₂ or F on the centre, in which what changes is the number of F groups on the centre", "SiF₃ bound to N, in which what changes is the group that leaves", "SiF₃ bound to SiH₃ through a bridge, in which what changes is the bridge", "SiF₃–N(SiH₃)₂ with each etchant"], "structures_ang": {"the separate cluster": ["F -1.927 -1.935 0.408", "Si -1.650 -0.385 0.175", "F -2.467 0.034 -1.125", "F -2.358 0.335 1.406", "N -0.030 0.000 -0.006", "Si 1.137 -0.373 1.275", "Si 0.601 0.782 -1.466", "H 1.771 0.876 1.752", "H 2.174 -1.291 0.753", "H 0.373 -1.018 2.368", "H 2.046 0.982 -1.212", "H 0.401 -0.089 -2.646", "H -0.073 2.082 -1.682"], "the reactants' complex": ["F 0.139 1.738 1.721", "Si 0.545 0.197 1.718", "F 2.109 0.075 1.974", "F -0.101 -0.303 3.103", "N -0.069 -0.769 0.490", "Si -1.741 -1.349 0.569", "Si 0.847 -1.340 -0.906", "F -2.212 1.686 -0.998", "F -0.206 2.557 -1.726", "O 1.776 1.455 -0.445", "H -1.794 -2.688 1.205", "H -2.544 -0.395 1.363", "H -2.250 -1.455 -0.816", "H 0.576 -0.548 -2.124", "H 2.291 -1.390 -0.602", "H 0.357 -2.722 -1.150", "H 1.063 1.891 -0.985", "H -1.288 2.082 -1.331", "H 2.501 1.279 -1.061"], "held point 1": ["F 2.139 0.338 -0.599", "Si 1.014 -0.621 -1.191", "F 0.542 0.028 -2.562", "F 1.824 -1.941 -1.583", "N -0.248 -0.982 -0.150", "Si -1.900 -0.357 -0.293", "Si 0.018 -2.073 1.220", "F 1.067 3.383 -1.887", "F -0.333 2.268 -0.434", "O 0.606 1.739 1.977", "H -2.105 0.225 -1.632", "H -2.789 -1.536 -0.122", "H -2.210 0.599 0.787", "H -0.816 -1.591 2.344", "H 1.457 -2.030 1.568", "H -0.375 -3.457 0.871", "H 0.427 2.864 -1.220", "H 1.413 1.223 1.840", "H 0.269 1.921 1.063"], "intermediate 1": ["F -0.380 -0.952 1.728", "Si 0.079 0.269 0.737", "F 1.638 0.744 0.900", "F -0.382 1.395 1.918", "N -0.985 0.954 -0.450", "Si -0.989 0.326 -2.085", "Si -2.038 2.273 0.019", "F 0.623 -0.929 -0.394", "F 3.104 -2.061 2.678", "O 2.569 -2.636 0.342", "H -1.929 1.158 -2.877", "H -1.468 -1.075 -2.167", "H 0.339 0.425 -2.737", "H -2.952 1.905 1.126", "H -2.884 2.605 -1.155", "H -1.297 3.503 0.388", "H 2.875 -2.300 1.741", "H 2.238 -3.545 0.267", "H 1.838 -2.060 0.021"], "saddle 1": ["F -0.886 2.039 0.004", "Si 0.113 1.155 -1.031", "F 1.352 2.223 -1.014", "F -0.815 1.697 -2.287", "N 0.399 -0.010 0.325", "Si 1.353 -1.457 -0.036", "Si 0.624 0.757 1.910", "F 0.841 0.080 -2.101", "F -1.780 -1.262 1.019", "O -2.071 -0.657 -1.646", "H 1.463 -2.218 1.234", "H 0.662 -2.328 -1.010", "H 2.728 -1.149 -0.493", "H 1.443 -0.167 2.733", "H 1.347 2.043 1.804", "H -0.666 0.970 2.602", "H -0.984 -0.750 0.715", "H -2.422 -0.994 -0.805", "H -2.702 0.024 -1.922"], "intermediate 2": ["F -0.195 2.113 -0.201", "Si -0.260 0.792 -1.269", "F 1.390 0.997 -1.618", "F -0.710 1.758 -2.566", "N 0.379 -0.378 0.310", "Si 2.057 -1.002 0.088", "Si 0.078 0.369 1.923", "F -0.299 -0.629 -2.170", "F -2.975 -1.675 -0.471", "O -1.917 0.467 -0.777", "H 2.225 -1.588 -1.252", "H 3.010 0.085 0.377", "H 2.236 -2.070 1.104", "H 0.262 -0.706 2.928", "H 1.093 1.415 2.149", "H -1.302 0.875 2.005", "H -0.243 -1.196 0.248", "H -2.521 -0.772 -0.599", "H -2.308 1.147 -0.210"], "saddle 2": ["F 1.057 0.381 -2.082", "Si 1.593 0.816 -0.572", "F 0.652 2.186 -0.665", "F 2.152 -0.752 -0.373", "N -0.914 -0.352 0.012", "Si -1.913 -0.159 -1.406", "Si -0.570 -1.898 0.744", "F 3.027 1.504 -0.955", "F 0.010 2.320 2.498", "O 1.526 0.980 1.134", "H -1.480 -1.156 -2.412", "H -1.803 1.218 -1.933", "H -3.350 -0.413 -1.108", "H -0.089 -2.815 -0.315", "H 0.444 -1.735 1.810", "H -1.779 -2.512 1.360", "H -1.069 0.384 0.708", "H 1.880 0.226 1.630", "H 0.625 1.778 1.925"], "the products' complex": ["F 0.827 -1.915 -0.321", "Si 1.199 -1.908 1.330", "F 1.363 -3.571 1.429", "F -0.453 -1.970 1.690", "N -0.662 0.600 -0.912", "Si -2.237 1.082 -0.319", "Si 0.311 1.528 -2.033", "F 2.829 -1.685 0.952", "F 1.541 -1.644 2.961", "O 1.013 0.027 1.211", "H -2.175 2.537 -0.048", "H -3.320 0.818 -1.302", "H -2.534 0.336 0.926", "H -0.216 1.487 -3.422", "H 0.310 2.933 -1.563", "H 1.686 0.978 -2.028", "H -0.587 -0.411 -1.080", "H 0.725 0.444 2.039", "H 0.383 0.333 0.490"]}, "run_times": ["search by a learned potential (OrbMol-v2) plus a model of solvation, 2 runs (13 to 19 atoms): 105 to 1,233 s each on 16 vCPUs (AMD EPYC).", "convergence of saddles, with the descents to their ends, by B3LYP-D4 in C-PCM water, in PySCF, 9 runs (19 atoms): 274 to 1,568 s each on 8 vCPUs (AMD EPYC, Intel Xeon).", "relaxation of the lowest candidates by B3LYP-D4 in C-PCM water, in PySCF, 5 runs (19 atoms): 130 to 319 s each on 8 vCPUs (AMD EPYC, Intel Xeon).", "vibrations by B3LYP-D4 in C-PCM water, in PySCF, 8 runs (13 to 19 atoms): 154 to 495 s each on 16 vCPUs (AMD EPYC, Intel Xeon).", "def2-TZVPD single points in PySCF, in four functionals in SMD water, and in ωB97M-V also in C-PCM and a vacuum, 15 runs (2 to 19 atoms): 11 to 702 s each on 4 vCPUs (AMD EPYC, Intel Xeon).", "relaxation of the lowest candidates by B3LYP-D4 in C-PCM water, in PySCF, 5 runs (2 to 13 atoms): 12 to 225 s each on 4 vCPUs (AMD EPYC, Intel Xeon).", "search by a learned potential (OrbMol-v2) plus a model of solvation, 4 runs (2 to 10 atoms): 11 to 308 s each on 4 vCPUs (AMD EPYC, Intel Xeon).", "vibrations by B3LYP-D4 in C-PCM water, in PySCF, 4 runs (2 to 10 atoms): 7 to 86 s each on 4 vCPUs (AMD EPYC)."]}